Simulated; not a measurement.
{"material": "amorphous SiO₂/largely crystalline HfO₂ with an oxide layer of Sc", "family": "dipole layers between amorphous silica and largely crystalline hafnia", "design": {"dopant": "Sc", "codopant": null, "share": 50}, "added_cations_1e14_per_cm2": {"Sc": 7.26}, "method": "Learned potentials made this structure. NEP89 quenched the two films, and PET-MAD relaxed them, and then, with every mass set to 25 u, melted the middle of the stack at 5000 K, held it at 3200 K for 4.5 ps, cooled it to 1400 K in 9 ps and then to 100 K, and relaxed it. r²SCAN at 500 eV (PAW, Γ point, dipole correction) then relaxed it for up to 12 steps, towards 0.12 eV/Å. Atoms tagged 0 stayed where the potentials put them, and those tagged 2 moved as one body. The undoped stacks' and crystalline oxides' values were calculated beforehand in the DFT code, with the same PAW files. A threshold shift is the vacuum step of a blank, which is the same stack with a layer of HfO₂, less this stack's.", "check_against_measurements": "This method missed its check: for six elements, differences between mean shifts were 0.32 V off, where 0.25 was allowed and predicting no change gives 0.44. That supports a large change's direction, and not its size. The other quantities are unchecked. Measured with Sc alone, in other stacks: −0.05 V for a whole film of its oxide, with fixed charge taken out (Adachi et al., ECS Transactions 11(4), 157, 2007).", "limits": "There is no silicon channel, gate metal or fixed charge, and the layer was put at the interface by hand. The potentials have no explicit long-range electrostatics. PET-MAD's energies favour large dipoles more than r²SCAN's do, so it probably exaggerates differences between layers. The slab's free faces can set its gap. The melt's height is fixed by an assumed volume for each oxide, which the added thickness mostly repeats.", "note": "This is one small glass. Its step scatters from glass to glass by 0.6 to 1.2 V, depending on the layer, so only the mean of many is a prediction. A state's shares are as the DFT code divides it among the atoms, and another division would give other shares.", "zero_of_the_shifts": "The blank only adds HfO₂ to HfO₂, which should shift nothing, yet its vacuum step lies 0.26 ± 0.05 V from that of the stack with no layer, for an unknown cause. So the zero of these shifts is unsure by about that much, and those from the blank were mostly more negative than the measured ones. This layer's mean shift is negative from the blank and positive from the stack with no layer, so the calculation doesn't show which way it moves a threshold.", "threshold_shift_of_all_cells_V": {"mean": -0.062, "standard_error": 0.065, "cells": 127, "mean_from_the_stack_with_no_layer": 0.209}, "r2SCAN": {"vacuum_step_hafnia_less_silica_eV": -2.473, "slab_gap_eV": 3.745, "highest_filled_state_shares": {"Si": 0.02, "O": 0.94, "Hf": 0.0, "Sc": 0.04}, "lowest_empty_state_shares": {"Si": 0.0, "O": 0.4, "Hf": 0.58, "Sc": 0.02}, "threshold_shift_V": 0.168, "largest_force_left_eV_per_angstrom": 0.078, "dopants": {"Sc": {"effective_coordination_number": 4.87, "oxygen_bond_angstrom": 2.074, "share_of_its_oxygens_on_Si": 0.55, "share_of_its_oxygens_on_Hf": 0.48}}, "Si_O_Si_bridges": 38, "oxygens_on_one_Si": 20, "O_O_bonds": 0}, "structure_from_the_learned_potentials": {"cell_angstrom": [10.5, 10.5, 29.0], "elements": "Si O Si Si Si O O Si O O Si O O O O O Si O Si O O O O Si O Si Si O O O O Si O O O Si Si Si O O O Si Si Si Si O Si O O O O O O Si O O Si O O O O O O O O O Si O O Si O O Hf Hf O O O O Hf O Hf O O O O O O O Hf O O O O Hf Hf O O O Hf Hf O O Hf Hf O O O Hf O O O O O O O Hf Hf O Hf O O O O O O O O Hf O Hf O Hf Hf O O Hf O Hf O Hf O Hf Hf O Sc Sc Sc O Sc Sc O Sc Sc O O O O O O Sc O O O O", "tags": "00010100000110000111010101100011010000111011011010101100001101001110101121222121112211121121222212212221221122112221221111221112121121122122111111111111111111111111", "positions_angstrom": [[4.517, 4.554, 6.371], [3.075, 4.313, 7.064], [4.161, 9.939, 6.388], [8.231, 7.853, 12.5], [8.043, 7.101, 6.454], [4.476, 0.608, 10.392], [4.951, 3.144, 5.714], [3.866, 0.668, 8.869], [1.1, 3.578, 8.731], [8.564, 9.489, 8.82], [5.426, 1.963, 6.732], [6.305, 8.615, 10.174], [9.163, 2.763, 13.129], [9.339, 2.092, 8.459], [1.422, 2.11, 6.624], [8.844, 5.83, 5.857], [1.598, 0.598, 7.204], [7.615, 8.604, 13.799], [5.807, 0.862, 11.337], [8.593, 8.961, 11.369], [9.036, 8.365, 6.516], [6.059, 2.332, 14.64], [6.899, 2.22, 7.297], [8.934, 5.898, 16.059], [2.257, 0.732, 8.683], [5.79, 7.276, 10.978], [7.664, 9.535, 10.153], [7.51, 6.721, 7.951], [4.508, 1.939, 8.085], [8.569, 0.456, 6.562], [0.181, 4.584, 12.578], [3.376, 4.373, 14.891], [5.689, 4.797, 7.478], [2.5, 7.528, 14.001], [2.621, 10.382, 6.169], [6.006, 6.187, 8.25], [9.541, 4.578, 6.573], [8.461, 1.982, 7.078], [4.109, 3.742, 13.597], [5.656, 6.124, 9.828], [1.11, 1.955, 12.206], [9.264, 9.726, 7.352], [5.636, 3.219, 13.308], [2.965, 7.939, 12.429], [1.624, 3.633, 7.178], [1.933, 5.016, 14.636], [10.032, 10.15, 14.716], [5.227, 0.574, 5.916], [7.075, 6.855, 11.906], [0.638, 4.596, 6.314], [2.904, 9.542, 12.308], [5.017, 7.252, 7.529], [0.268, 3.149, 16.29], [7.052, 10.102, 14.039], [9.304, 4.631, 8.206], [4.519, 5.859, 5.38], [5.155, 7.275, 5.903], [0.322, 10.137, 7.397], [9.337, 6.786, 12.969], [7.115, 0.556, 10.395], [6.736, 7.377, 5.519], [4.491, 7.474, 11.913], [4.384, 8.617, 5.482], [4.37, 9.854, 8.028], [3.416, 3.204, 16.106], [9.759, 3.322, 10.657], [10.461, 3.044, 12.126], [8.979, 3.137, 6.056], [6.076, 10.161, 15.315], [10.008, 3.449, 9.091], [6.645, 4.421, 13.104], [7.48, 6.639, 15.949], [3.623, 2.949, 22.1], [1.847, 6.555, 19.438], [8.866, 1.538, 21.614], [3.625, 1.577, 23.574], [1.876, 4.067, 21.798], [3.764, 2.753, 19.885], [0.124, 2.952, 22.095], [6.995, 0.198, 19.665], [5.276, 1.268, 19.459], [3.663, 5.441, 19.638], [5.371, 1.538, 21.614], [3.621, 6.837, 23.545], [5.472, 2.621, 17.788], [0.137, 7.923, 19.926], [7.052, 2.721, 19.929], [1.878, 9.324, 21.786], [5.435, 6.582, 19.516], [7.202, 5.399, 19.682], [7.123, 4.397, 23.618], [1.95, 5.17, 17.786], [3.62, 4.395, 23.62], [0.126, 8.207, 22.066], [5.371, 5.545, 23.184], [8.872, 4.064, 21.803], [8.713, 4.533, 15.101], [3.629, 9.633, 23.604], [8.876, 0.282, 23.192], [10.482, 9.224, 18.037], [5.371, 4.065, 21.808], [0.125, 4.397, 23.613], [7.126, 8.204, 22.07], [3.661, 3.987, 18.204], [0.122, 6.837, 23.538], [5.369, 6.792, 21.592], [1.699, 7.886, 17.881], [8.931, 6.605, 19.5], [5.38, 9.322, 21.789], [1.875, 6.797, 21.588], [1.903, 0.03, 17.687], [8.792, 10.481, 17.905], [7.12, 1.579, 23.575], [0.127, 9.634, 23.604], [0.125, 1.578, 23.565], [8.817, 1.282, 19.449], [3.627, 8.204, 22.068], [7.12, 6.837, 23.546], [7.113, 3.933, 18.32], [3.607, 7.939, 19.797], [10.402, 6.491, 15.753], [10.299, 9.304, 16.039], [8.867, 6.793, 21.589], [7.13, 9.634, 23.609], [0.117, 5.401, 19.589], [5.589, 7.952, 18.024], [0.115, 0.13, 19.607], [1.875, 5.545, 23.177], [5.464, 5.231, 17.827], [7.12, 2.951, 22.101], [0.062, 2.667, 19.879], [4.933, 1.221, 15.881], [8.873, 5.545, 23.179], [8.742, 2.722, 17.954], [7.162, 7.917, 19.992], [5.378, 0.283, 23.193], [1.879, 1.54, 21.612], [0.169, 3.876, 18.171], [8.876, 9.322, 21.787], [1.879, 0.283, 23.19], [5.618, 2.346, 11.933], [1.848, 1.172, 19.552], [3.536, 9.118, 18.058], [3.188, 0.824, 15.033], [8.513, 4.837, 13.086], [1.797, 0.344, 13.182], [1.778, 1.72, 16.251], [6.194, 0.0, 12.703], [2.17, 6.814, 15.872], [5.509, 6.873, 16.254], [1.854, 7.045, 11.673], [0.887, 6.316, 13.201], [7.237, 9.193, 18.347], [0.218, 9.583, 13.401], [0.352, 1.09, 14.916], [4.134, 5.634, 15.577], [3.761, 8.077, 16.372], [8.898, 5.225, 17.647], [1.949, 2.627, 18.148], [9.274, 2.522, 15.117], [8.867, 7.943, 18.045], [8.486, 0.355, 14.538], [3.573, 0.133, 19.74], [4.984, 0.111, 17.66]]}, "structure_after_r2SCAN": {"cell_angstrom": [10.5, 10.5, 29.0], "elements": "Si O Si Si Si O O Si O O Si O O O O O Si O Si O O O O Si O Si Si O O O O Si O O O Si Si Si O O O Si Si Si Si O Si O O O O O O Si O O Si O O O O O O O O O Si O O Si O O Hf Hf O O O O Hf O Hf O O O O O O O Hf O O O O Hf Hf O O O Hf Hf O O Hf Hf O O O Hf O O O O O O O Hf Hf O Hf O O O O O O O O Hf O Hf O Hf Hf O O Hf O Hf O Hf O Hf Hf O Sc Sc Sc O Sc Sc O Sc Sc O O O O O O Sc O O O O", "tags": "00010100000110000111010101100011010000111011011010101100001101001110101121222121112211121121222212212221221122112221221111221112121121122122111111111111111111111111", "positions_angstrom": [[4.517, 4.554, 6.371], [3.075, 4.313, 7.064], [4.161, 9.939, 6.388], [8.146, 8.166, 12.501], [8.043, 7.101, 6.454], [4.46, 0.675, 10.376], [4.951, 3.144, 5.714], [3.866, 0.668, 8.869], [1.1, 3.578, 8.731], [8.564, 9.489, 8.82], [5.426, 1.963, 6.732], [6.285, 8.764, 10.086], [9.262, 3.163, 13.154], [9.339, 2.092, 8.459], [1.422, 2.11, 6.624], [8.844, 5.83, 5.857], [1.598, 0.598, 7.204], [7.493, 8.924, 13.778], [5.802, 1.082, 11.202], [8.513, 9.264, 11.381], [9.036, 8.365, 6.516], [6.094, 2.75, 14.335], [6.899, 2.22, 7.297], [8.931, 6.348, 15.823], [2.257, 0.732, 8.683], [5.77, 7.448, 10.907], [7.622, 9.701, 10.088], [7.51, 6.721, 7.951], [4.508, 1.939, 8.085], [8.569, 0.456, 6.562], [0.106, 4.99, 12.25], [3.441, 4.825, 14.54], [5.689, 4.797, 7.478], [2.415, 7.928, 13.773], [2.621, 10.382, 6.169], [6.006, 6.187, 8.25], [9.541, 4.578, 6.573], [8.461, 1.982, 7.078], [4.166, 4.159, 13.262], [5.682, 6.216, 9.842], [1.258, 2.43, 12.254], [9.264, 9.726, 7.352], [5.666, 3.564, 12.962], [2.947, 8.292, 12.219], [1.624, 3.633, 7.178], [1.97, 5.402, 14.31], [10.053, 10.578, 14.511], [5.227, 0.574, 5.916], [7.025, 7.137, 11.918], [0.638, 4.596, 6.314], [2.965, 9.889, 12.124], [5.017, 7.252, 7.529], [0.339, 3.705, 16.01], [7.052, 10.474, 13.944], [9.304, 4.631, 8.206], [4.519, 5.859, 5.38], [5.155, 7.275, 5.903], [0.322, 10.137, 7.397], [9.304, 7.153, 12.956], [7.079, 0.732, 10.244], [6.736, 7.377, 5.519], [4.45, 7.708, 11.797], [4.384, 8.617, 5.482], [4.37, 9.854, 8.028], [3.488, 3.682, 15.786], [9.732, 3.323, 10.644], [10.503, 3.377, 12.083], [8.979, 3.137, 6.056], [6.129, 10.649, 15.253], [10.008, 3.449, 9.091], [6.712, 4.703, 12.676], [7.493, 7.107, 15.768], [3.642, 3.552, 21.764], [1.886, 7.118, 19.135], [8.885, 2.141, 21.278], [3.644, 2.18, 23.238], [1.895, 4.67, 21.461], [3.822, 3.349, 19.569], [0.143, 3.555, 21.759], [7.007, 0.778, 19.258], [5.269, 1.826, 19.144], [3.686, 6.016, 19.314], [5.391, 2.141, 21.278], [3.64, 7.44, 23.209], [5.504, 3.178, 17.465], [0.158, 8.51, 19.607], [7.116, 3.313, 19.592], [1.897, 9.927, 21.45], [5.467, 7.169, 19.182], [7.209, 5.978, 19.354], [7.143, 5.0, 23.282], [1.999, 5.714, 17.45], [3.639, 4.998, 23.284], [0.146, 8.81, 21.73], [5.391, 6.148, 22.848], [8.891, 4.667, 21.467], [8.612, 4.952, 14.965], [3.648, 10.236, 23.268], [8.895, 0.885, 22.856], [10.518, 9.76, 17.752], [5.39, 4.668, 21.472], [0.145, 5.0, 23.276], [7.145, 8.806, 21.734], [3.713, 4.544, 17.884], [0.142, 7.44, 23.202], [5.388, 7.395, 21.256], [1.711, 8.407, 17.578], [8.949, 7.16, 19.19], [5.4, 9.924, 21.453], [1.895, 7.4, 21.252], [1.891, 0.55, 17.404], [8.853, 11.033, 17.548], [7.14, 2.182, 23.239], [0.147, 10.238, 23.268], [0.144, 2.181, 23.229], [8.823, 1.855, 19.081], [3.647, 8.807, 21.731], [7.14, 7.44, 23.21], [7.135, 4.498, 17.981], [3.631, 8.518, 19.473], [10.435, 6.85, 15.542], [10.321, 9.633, 15.764], [8.887, 7.396, 21.252], [7.149, 10.237, 23.273], [0.175, 5.985, 19.288], [5.598, 8.533, 17.681], [0.108, 0.71, 19.318], [1.894, 6.148, 22.84], [5.469, 5.796, 17.518], [7.14, 3.554, 21.765], [0.035, 3.26, 19.516], [4.933, 1.765, 15.611], [8.892, 6.148, 22.842], [8.69, 3.21, 17.488], [7.172, 8.507, 19.654], [5.398, 0.886, 22.857], [1.898, 2.144, 21.276], [0.249, 4.471, 17.852], [8.895, 9.925, 21.45], [1.898, 0.886, 22.854], [5.585, 2.608, 11.655], [1.858, 1.706, 19.24], [3.54, 9.633, 17.709], [3.202, 1.274, 14.778], [8.537, 5.175, 12.919], [1.917, 0.716, 13.033], [1.805, 2.249, 15.972], [6.181, 0.331, 12.62], [2.125, 7.233, 15.624], [5.508, 7.377, 15.924], [1.819, 7.45, 11.431], [0.866, 6.684, 12.939], [7.272, 9.741, 17.953], [0.27, 10.086, 13.184], [0.304, 1.503, 14.876], [4.205, 6.088, 15.206], [3.735, 8.516, 16.08], [8.938, 5.733, 17.433], [2.006, 3.173, 17.857], [9.237, 2.941, 15.136], [8.886, 8.483, 17.742], [8.498, 0.707, 14.328], [3.575, 0.704, 19.488], [4.865, 0.708, 17.38]]}, "run_times": ["melt and quench of 2 cells with the learned potential PET-MAD, 64 runs (164 atoms): 3,988 to 5,623 s each on 4 vCPUs (AMD EPYC).", "r²SCAN relaxation, 127 runs (164 atoms): 100 to 1,087 s each on 16 vCPUs (AMD EPYC, Intel Xeon).", "HSE06 single point, 4 runs (164 atoms): 388 to 533 s each on 16 vCPUs (AMD EPYC)."]}